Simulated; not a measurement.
{"title": "The resistivity that dilute Pt adds to W", "method": "Plane-wave PAW DFT in our DFT code, at 570 eV with a Fermi–Dirac smearing of 0.1 eV. In a small cell of 64 sites, r²SCAN relaxed each defect from one or more shaken starts with no symmetry, and the lowest end was searched for lower electronic and magnetic states in each functional but LAK, which is run without spin, and only where r²SCAN finds no moment. A moment that gains under 0.01 eV is dropped. That form, and up to two within 0.2 eV of it, were then relaxed with their symmetry held in a large cell of 216 sites at the crystal's own lattice, which chose between them. The resistivity is that of a lone defect in the infinite metal, to all orders in the large cell's self-consistent potential (on 4×4×4 k-points), and is averaged over its equivalent sites and orientations. One at.% is one defect for each 100 of the crystal's atoms. PBEsol, RPBE and LAK take the same structure, scaled to their own volume of the crystal. It's the cold, dilute limit, with no phonons, clusters or Kondo effect, and with no spin–orbit coupling unless that is named.", "our tests": "In our r²SCAN tests on about ten symmetric defects in six good metals, a denser mesh or a smearing of 0.04 eV changed the resistivity by at most 2%, and a cell of half the size by at most 4% (or 5% for one very weak scatterer). On 28 impurities' places, about twice as many fresh starts of the same kinds found nothing lower by more than about 0.01 eV, but other kinds of start often did. The functionals' spread is no bound on the error. Where H, B, C, N, O, F, P, S, Cl or Ar stands for a host atom, it was also searched from farther off that site. That found a lower form or pair at about one site in five, as their records say. Other guests had that search only in a few roomy hosts. About 600 of the searched sites also had a wider search in VASP, which led to a still lower form or pair at about 4% of them, so some of the rest probably have one too.", "lab check": "This method passed its lab check on elemental metals. The main method differed from the measured residual resistivities of 67 solutes and vacancies, in 12 elemental metals, by 30% on average, where our limit for passing is 35%. The 6 vacancies were off by a factor of 1.6 on average (5 too high), and the 12 solutes in cobalt by a factor of 1.6 on average (11 too low). The worst was a magnetic solute, too low by a factor of 4.9 in r²SCAN, but within a quarter in three other functionals. The main method differed from 6 less certain values, among them Ru's only two, by a factor of 2.3 on average. We found no measurement for Rh, Ir or a compound.", "host": {"formula": "W", "structure": "bcc", "space group": "Im-3m (229)", "a, b and c in r²SCAN, Å": [3.169, 3.169, 3.169]}, "defects": [{"defect": "Pt on the W site", "the added resistivity in the dilute limit, in µΩ·cm per at.%, as a mean over directions": {"r²SCAN": 10.3, "PBEsol": 9.51, "RPBE": 10.3, "LAK": 13.5}, "the methods' range, as % of their mean": 37, "that resistivity from the small cell, in r²SCAN": {"relaxed": 10.0, "with the host's atoms left on their sites": 7.64, "relaxed, with spin–orbit coupling": 11.2}, "the relaxed defect, in r²SCAN": {"nearest atoms' distances from it, Å (and those of their sites in the perfect crystal)": ["8 W at 2.79 (2.74)", "6 W at 3.12 (3.17)"], "largest move of a host atom, Å": 0.04, "swelling of the crystal at a fixed number of sites, Å³, from the stress": -0.2, "Bader charge, e": -1.28}, "search": {"starts": 1}}], "series": ["The resistivity of Pt in place of an atom in conductors for wiring", "The resistivity of foreign atoms on the W site of W"], "structures, in r²SCAN": {"crystal": {"primitive vectors, Å": [[-1.5845, 1.5845, 1.5845], [1.5845, -1.5845, 1.5845], [1.5845, 1.5845, -1.5845]], "atoms, Å": ["W 0 0 0"], "supercell, in primitive vectors": [[6, 0, 0], [0, 6, 0], [0, 0, 6]]}, "Pt on the W site": {"place in the crystal, Å": [0.0, 0.0, 0.0], "nearest atoms, from there": ["Pt 0 0 0", "W 1.609 1.609 -1.609", "W -1.609 -1.609 1.609", "W 1.609 -1.609 1.609", "W -1.609 1.609 -1.609", "W -1.609 1.609 1.609", "W 1.609 1.609 1.609", "W 1.609 -1.609 -1.609", "W -1.609 -1.609 -1.609", "W 3.125 0 0", "W -3.125 0 0", "W 0 3.125 0", "W 0 0 3.125", "W 0 -3.125 0", "W 0 0 -3.125", "W 0 -3.169 3.169", "W 0 3.169 -3.169", "W -3.169 0 3.169", "W 3.169 3.169 0", "W 3.169 0 3.169", "W -3.169 3.169 0", "W 0 3.169 3.169", "W 0 -3.169 -3.169", "W 3.169 0 -3.169", "W 3.169 -3.169 0", "W -3.169 0 -3.169", "W -3.169 -3.169 0"]}}, "run_times": ["r²SCAN relaxation of the perfect crystal in our DFT code (1 atoms): 5 s on 8 vCPUs (AMD EPYC).", "r²SCAN relaxations from several starts, without symmetry, in our DFT code (64 atoms): 1,413 s on 16 vCPUs (Intel Xeon Platinum 8488C).", "r²SCAN search for lower electronic states in our DFT code (64 atoms): 626 s on 16 vCPUs (Intel Xeon).", "PBEsol stresses of the perfect crystal, for its volume, in our DFT code (1 atoms): 7 s on 8 vCPUs (AMD EPYC).", "PBEsol search for lower electronic states in our DFT code (64 atoms): 279 s on 16 vCPUs (AMD EPYC 9755).", "RPBE stresses of the perfect crystal, for its volume, in our DFT code (1 atoms): 7 s on 8 vCPUs (AMD EPYC).", "RPBE search for lower electronic states in our DFT code (64 atoms): 231 s on 16 vCPUs (Intel Xeon).", "r²SCAN relaxation in our DFT code (216 atoms): 135 s on 16 vCPUs (AMD EPYC).", "r²SCAN residual resistivity in our DFT code, 3 runs (64 to 216 atoms): 56 to 388 s each on 16 vCPUs (AMD EPYC, Intel Xeon, Intel Xeon 6975P-C).", "PBEsol residual resistivity in our DFT code (216 atoms): 733 s on 16 vCPUs (AMD EPYC 9755).", "RPBE residual resistivity in our DFT code (216 atoms): 1,053 s on 16 vCPUs (Intel Xeon).", "LAK stresses of the perfect crystal, for its volume, in our DFT code (1 atoms): 7 s on 8 vCPUs (AMD EPYC).", "LAK residual resistivity in our DFT code, in which at least one calculation stopped for want of memory: 246 s on 16 vCPUs (Intel Xeon).", "LAK residual resistivity in our DFT code (216 atoms): 25 s on one H100.", "r²SCAN+SOC residual resistivity in our DFT code (64 atoms): 340 s on 16 vCPUs (Intel Xeon).", "r²SCAN single point on the perfect supercell in our DFT code, 2 runs (64 to 216 atoms): 17 to 57 s each on 16 vCPUs (AMD EPYC).", "PBEsol single point on the perfect supercell in our DFT code (216 atoms): 54 s on 16 vCPUs (AMD EPYC).", "RPBE single point on the perfect supercell in our DFT code (216 atoms): 72 s on 16 vCPUs (AMD EPYC).", "r²SCAN stresses of the perfect crystal, for its volume, in our DFT code (1 atoms): 6 s on 8 vCPUs (AMD EPYC)."]}